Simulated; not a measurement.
{"formula": "Cu2CdSnTe3S", "space_group": "Cm", "property": "point defect", "of": {"defect": "N on S's site"}, "method": {"name": "DD-RSH-CAM supercell at one k-point, with the atoms held where r²SCAN+rVV10 left them after a search in PBEsol, and corrected for its size", "program": "VASP 6.6.1, with our DFT code for the band gap and the permittivities, our DFT code for the step to the valence-band top, and pydefect 0.10.1 for the correction", "known_error": "Four deep acceptors' levels were 0.4 to 1.2 eV deeper than measured. Any check of this hybrid's levels against measurement, here or in the notes, used r²SCAN's step from the supercell's highest filled level to the valence-band top. None was repeated with the hybrid's own step, which is used here. That step is calculated in our DFT code, and is taken to be the same in VASP."}, "notes": ["Those differ slightly, which adds to the error of any difference between the runs, and can by itself fail a check.", "Only the nearest neighbours are listed, so longer bonds may be left out.", "The remaining notes are on the crystal's structure and ground state.", "The ground state's two gaps alone don't show whether spin–orbit coupling has inverted the bands.", "r²SCAN+rVV10 puts Cu's and Ag's filled d levels too high, so such a compound's gap is typically 0.6 to 1.1 eV too narrow, and can close."], "caution": "Some of these results are doubtful; see the notes after them.", "values": {"host_band_gap_eV": 0.86, "stable_charges": [0, -1], "transition_levels": [{"charges": "0/-1", "above_valence_band_eV": null, "below_conduction_band_eV": null}]}, "structure": {"cell": {"a": 8.544, "b": 8.569, "c": 7.3, "beta": 125.2}, "sites": [["Cu", "4b", 0, 0.2241, 0], ["Cd", "2a", 0.4687, 0, 0.4588], ["Sn", "2a", 0.0053, 0, 0.4693], ["Te", "2a", 0.6062, 0, 0.1873], ["Te", "4b", 0.1336, 0.25, 0.763], ["S", "2a", 0.101, 0, 0.2046]], "relaxed_in": "r²SCAN+rVV10", "starting_structure": "a calculated one from the Open Quantum Materials Database"}, "ground_state": {"method": "r²SCAN+rVV10", "program": "our DFT code", "energy_above_hull_meV_per_atom": 32, "magnetic_order": "none"}, "notes_on_the_results": {"notes": ["Charges from +1 to −1 were calculated, in a supercell of 48 atoms whose images lie 11.3 Å apart. There, at one mean-value k-point, away from Γ, VASP relaxed ten defect structures with PBEsol, and then, with r²SCAN+rVV10, the best at each charge that the defect held. A relaxation stops, often at its first step in the second functional, once it is predicted to gain under 4 meV more in the first or 8 meV in the second, and that gain is counted. One that runs out of steps may have up to 50 meV left. The size correction (after Kumagai and Oba) uses a static permittivity of 12.5 to 14.3 by axis, from our DFT code's perturbation theory with r²SCAN. That functional gives this crystal a direct gap of only 0.22 eV, so the permittivity is a rough one, from a coarse k-mesh that avoids the points of high symmetry.", "VASP then ran DD-RSH-CAM on two of the defect's structures and on the perfect cell, with the atoms held. Those are the states that were stable in r²SCAN or might become so, and the hybrid hasn't tested any other charge. The valence-band top is the perfect cell's highest level, moved by DD-RSH-CAM's own step from its k-point to the true top, and the gap of 0.9 eV is DD-RSH-CAM's by our DFT code. These values leave out spin–orbit coupling, which narrows the ground state's gap by 0.08 eV. The step from the perfect cell's highest filled level to the valence-band top is 0.27 eV, by two DD-RSH-CAM runs in our DFT code on r²SCAN+rVV10's structures: the perfect supercell at its one k-point, and the crystal's own cell on a k-mesh. Having only one k-point shifts that level, usually downwards through the exact exchange, and counting the step from it cancels that error. DD-RSH-CAM's share of exact exchange falls from 100% at short range to 8% at long range, which is the inverse of the crystal's electronic permittivity, and is half way between at 0.4 Å. In our tests DD-RSH-CAM gives Cu₂O its measured gap, but makes those of CuCl, CuBr and CuI 0.5 to 0.8 eV too wide.", "A carrier is widely spread in the hybrid. In so small a cell its exchange with itself and the size correction then make its level too deep, so that isn't settled. In our tests such acceptors came out 0.15 to 0.35 eV deeper than measured.", "As the Fermi level rises through the gap, the defect's charge goes from 0 to −1. (0/−1) isn't settled, and came out 0.08 eV above the valence-band top and 0.79 eV below the conduction-band bottom. No positive state was found to be stable in the gap.", "Counting from the valence-band top, the study from r²SCAN+rVV10's energies, in HSE06's gap of 0.7 eV, has (0/−1) shallow, about 0.033 eV from the valence-band top by a hydrogen-like model.", "At a charge of −1, it has 2 Cu at 1.94 Å, 1 Sn at 2.06 Å and 1 Cd at 2.21 Å, where S had 2 Cu at 2.28 Å, 1 Sn at 2.49 Å and 1 Cd at 2.57 Å. At a charge of 0, with one unpaired electron and 57% of the atoms' spin on one N, two Cu and two Te, it has 2 Cu at 1.93 Å, 1 Sn at 2.07 Å and 1 Cd at 2.21 Å, where S had 2 Cu at 2.28 Å, 1 Sn at 2.49 Å and 1 Cd at 2.57 Å.", "At a charge of −1, DD-RSH-CAM leaves a force of 1.0 eV/Å, net of any in the perfect cell, on an atom, so that state might gain up to some tenths of an eV by relaxing. At a charge of 0 a carrier has a wide orbital, which in so small a cell gains up to 0.13 eV too much by exchange with itself, so it may be bound that much less."]}, "run_times": {"this_property": ["Our DFT code, r²SCAN DFPT permittivity and Born charges with their ground state (8 atoms, 180 k-points, 1,210-point k-mesh for the density and further k-points of its own for the field's response): 5.3 min on 16 vCPUs (AMD EPYC).", "Our DFT code, RPA@r²SCAN dielectric matrix at one q-point with its ground state (8 atoms, 4 k-points, 911 empty bands, 150 eV screening cutoff): 40 s on 16 vCPUs (AMD EPYC).", "Our DFT code, DD-RSH-CAM single point, 2 runs (8 atoms, 75 k-points): 2.2 to 2.6 min each on 16 vCPUs (AMD EPYC).", "Our DFT code, DD-RSH-CAM's screened stand-in single point with band energies, 2 runs (8 atoms, 75 k-points): 3.1 min (bands at 3 k-points) and 4.0 min (bands at 5 k-points) on 16 vCPUs (AMD EPYC).", "Our DFT code, r²SCAN single point, 2 runs (8 atoms): 8 s (45 k-points) and 16 s (180 k-points) on 4 vCPUs (AMD EPYC).", "Our DFT code, r²SCAN single point with band energies (8 atoms, 5×5×5 k-mesh, bands at 172 k-points): 20 s on 16 vCPUs (AMD EPYC).", "Our DFT code, r²SCAN single point with band energies, 2 runs (8 atoms, 5×5×5 k-mesh): 13 s (bands at 10 k-points) and 15 s (bands at 15 k-points) on 4 vCPUs (AMD EPYC).", "Our DFT code, HSE06 single point with band energies, 2 runs (8 atoms, 75 k-points): 96 s (bands at 5 k-points) and 2.2 min (bands at 3 k-points) on 16 vCPUs.", "Our DFT code, HSE06 single point (8 atoms, 75 k-points): 1.9 min on 16 vCPUs (Intel Xeon).", "Our DFT code, r²SCAN single point with band energies (8 atoms, 100 k-points, bands at 4 k-points): 23 s on 4 vCPUs (Intel Xeon 6975P-C).", "Our DFT code, r²SCAN DFPT permittivity and Born charges with their ground state (8 atoms, 45 k-points): 7.6 min on 4 vCPUs (AMD EPYC 9R45).", "Our DFT code, r²SCAN DFPT Γ-point phonons with their ground state (8 atoms, 45 k-points): 41 min on 4 vCPUs (Intel Xeon 6975P-C).", "pydefect, finite-size charge corrections, 10 runs: 2 to 3 s each on 4 vCPUs (AMD EPYC), summing to 25 s.", "Our DFT code, DD-RSH-CAM single point of the perfect supercell for the step to the valence-band top (48 atoms, 1 k-point): 21 s on 16 vCPUs (Intel Xeon).", "Our DFT code, DD-RSH-CAM single point with band edges for the step to the valence-band top (8 atoms, 125 k-points): 70 s on 16 vCPUs (Intel Xeon).", "Its runs, timed or not, include those on the perfect crystal, and the semilocal search for the defect's structures."]}}